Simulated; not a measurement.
{"formula": "InMo2O7F", "space_group": "P2/c", "property": "band gap under pressure", "method": {"name": "r²SCAN, from cells of slightly less and more volume with the shape and atoms relaxed, at 0 K", "program": "dft", "known_error": "In our tests of r²SCAN on nine mostly stiff crystals without moments, the gap's dE/d ln V was on average 1.0 eV from the measured one and its dE/dP 7 meV per GPa, though a soft crystal's error per GPa can be many times that."}, "notes": ["The remaining notes are on the crystal's structure and ground state.", "The gap in r²SCAN is typically 20 to 30% too narrow, by our tests."], "caution": "Some of these results are doubtful; see the notes after them.", "structure": {"cell": {"a": 4.138, "b": 6.387, "c": 11.281, "beta": 90.42}, "sites": [["In", "2e", 0, 0.2086, 0.25], ["Mo", "4g", 0.0946, 0.3226, 0.5934], ["O", "2e", 0, 0.5592, 0.25], ["O", "4g", 0.0018, 0.3489, 0.0675], ["O", "4g", 0.0142, 0.0637, 0.6311], ["O", "4g", 0.4934, 0.3356, 0.9038], ["F", "2f", 0.5, 0.2079, 0.25]], "relaxed_in": "r²SCAN", "starting_structure": "a guess, made by putting other elements into another crystal's structure, and relaxing or resizing it with learned potentials"}, "values": {"gap_slope_with_pressure_meV_per_GPa": -3.1, "gap_slope_with_log_volume_eV": 0.32, "least_direct_gap_slope_with_log_volume_eV": null, "hydrostatic_bulk_modulus_GPa": 102}, "ground_state": {"method": "r²SCAN", "program": "dft", "energy_above_hull_meV_per_atom": 0, "band_gap_eV": 2.85, "magnetic_order": "none"}, "notes_on_the_results": {"notes": ["With 2% less and more volume (steps of 0.02 in ln V), and the shape and atoms relaxed, the pressure changes by +2.19 and −1.90 GPa, which is a bulk modulus of 102 GPa. Each 1% of volume changes a by 0.51%, b by 0.23% and c by 0.26%, and the angles too.", "The r²SCAN gap changes by −8 meV when squeezed and by +5 meV when stretched, so dE/d ln V is 0.32 eV and dE/dP is −3.1 meV per GPa.", "The least direct gap changes by −7 meV when squeezed and by −9 meV when stretched. Those make no single slope. The squeezed side alone gives a dE/d ln V of 0.37 eV and the stretched side −0.44, and neither counts as a result.", "A slope of under 1 eV in the volume is within the method's error, so even its sign is unsure."]}, "run_times": {"this_property": ["r²SCAN relaxation in a fixed cell, 9 runs (22 atoms, 120 k-points): from 14 s (2 steps) to 31 s (6 steps) on 16 vCPUs (AMD EPYC), summing to 3.4 min.", "r²SCAN single point with band energies, 3 runs (22 atoms, 30 k-points): from 8 s (bands at 47 k-points) to 12 s (bands at 64 k-points) on 16 vCPUs (AMD EPYC), summing to 28 s.", "Together these used 62 vCPU-minutes."]}}